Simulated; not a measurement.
{"formula": "HfO2", "space_group": "Pbca", "property": "point defect", "of": {"defect": "O vacancy", "site": ["O", "8c", 0.0023, 0.0229, 0.7385]}, "method": {"name": "DD-RSH-CAM supercell at one k-point, with the atoms relaxed from where r²SCAN left them after a search in PBEsol, and corrected for its size, with r²SCAN's changes of energy in a larger supercell of 192 atoms", "program": "VASP 6.6.1, with our DFT code for the band gap and the permittivities, and pydefect 0.10.1 for the correction", "known_error": "Seven anion vacancies' levels were 0.2 eV from measured ones on average; those tests had no larger supercell and no relaxation in the hybrid."}, "notes": ["An element's sites are numbered in the order in which the structure lists them.", "The remaining notes are on the crystal's structure and ground state.", "The measured crystal that matches it was made under high pressure, and may be only metastable at normal pressure.", "A real form can lie above another if it is made at high pressure or temperature. DFT can also misrank two forms, as r²SCAN puts rutile above anatase, and hcp Co above bcc.", "The gap in r²SCAN is typically 20 to 30% too narrow, by our tests."], "caution": "Some of these results are doubtful; see the notes after them.", "structure": {"cell": {"a": 5.063, "b": 10.012, "c": 5.23}, "sites": [["Hf", "8c", 0.2453, 0.1155, 0.0351], ["O", "8c", 0.0023, 0.0229, 0.7385], ["O", "8c", 0.1275, 0.7102, 0.3742]], "relaxed_in": "r²SCAN", "starting_structure": "a measured one from the Crystallography Open Database"}, "values": {"host_band_gap_eV": 7.0, "stable_charges": [2, 1, 0, -1, -2], "further_charges_may_be_stable": true, "transition_levels": [{"charges": "+2/+1", "above_valence_band_eV": 4.57, "below_conduction_band_eV": 2.42}, {"charges": "+1/0", "above_valence_band_eV": 4.63, "below_conduction_band_eV": 2.36}, {"charges": "0/-1", "above_valence_band_eV": 6.17, "below_conduction_band_eV": 0.82}, {"charges": "-1/-2", "above_valence_band_eV": 6.42, "below_conduction_band_eV": 0.57}], "capture_of_a_carrier": {"charge_before": 1, "captures": "hole", "zero_phonon_line_eV": 4.57, "relaxation_energy_eV": 1.35, "mean_phonon_energy_meV": 50, "huang_rhys_factor": 27.0, "classical_barrier_to_nonradiative_capture_eV": 1.92, "emission_peak_if_radiative_eV": 3.22, "emission_width_at_300_K_eV": 0.71}}, "ground_state": {"method": "r²SCAN", "program": "our DFT code", "energy_above_hull_meV_per_atom": 15, "magnetic_order": "none"}, "notes_on_the_results": {"notes": ["Charges from +2 to −2 were calculated, in a supercell of 96 atoms whose images lie 10.5 Å apart. There, at one mean-value k-point, away from Γ, VASP relaxed 16 defect structures with PBEsol, and then, with r²SCAN, the best at each charge that the defect held. A relaxation stops, often at its first step in the second functional, once it is predicted to gain under 4 meV more in the first or 8 meV in the second, and that gain is counted. One that runs out of steps may have up to 50 meV left. The size correction (after Kumagai and Oba) uses a static permittivity of 19 to 23 by axis. Each of two sites of O had its own search through the charges. The numbers here are for the site O1, on which the defect costs least in r²SCAN, to within 0.1 eV, in mid-gap.", "VASP then relaxed the perfect cell and five of the defect's structures in DD-RSH-CAM, on the same lattice. The perfect cell's atoms moved by up to 0.04 Å, which gained 0.07 eV, and the defect's structures were given the same moves beforehand. The valence-band top is the perfect cell's highest level, moved by r²SCAN's step from its k-point to the true top, and the gap of 7.0 eV is DD-RSH-CAM's by our DFT code. These values leave out spin–orbit coupling, which hardly changes the ground state's gap. DD-RSH-CAM's share of exact exchange falls from 100% at short range to 21% at long range, which is the inverse of the crystal's electronic permittivity, and is half way between at 0.3 Å. Where a band edge is made of d levels whose shell isn't full, DD-RSH-CAM's gap can be far too wide: by 1 to 3 eV in the monoxides from MnO to NiO (Liu et al., 2020, J. Phys.: Condens. Matter 32, 015502). In our tests it is 0.7 eV too wide in TiO₂, whose shell is empty, and in LiCoO₂, whose cobalt has no moment, it is 6.5 eV where HSE06 gives 4.2.", "With r²SCAN, VASP also relaxed the states that are stable or nearly so in a larger supercell, of 192 atoms whose images lie 14.2 Å apart, and corrected them likewise. That changed their energies by −0.02 eV at +2, 0.00 eV at +1, +0.01 eV at 0, +0.01 eV at −1 and +0.04 eV at −2. DD-RSH-CAM wasn't run in that cell, and its energies at those charges are given the same changes.", "As the Fermi level rises through the gap, the defect's charge goes from +2 to +1, then 0, then −1, then −2. (+2/+1) lies 4.57 eV above the valence-band top and 2.42 eV below the conduction-band bottom. (+1/0) lies 4.63 eV above the valence-band top and 2.36 eV below the conduction-band bottom. (0/−1) lies 6.17 eV above the valence-band top and 0.82 eV below the conduction-band bottom. (−1/−2) lies 6.42 eV above the valence-band top and 0.57 eV below the conduction-band bottom.", "Counting from the valence-band top, the study from r²SCAN's energies, in HSE06's gap of 6.0 eV, has (+2/+1) at 3.77 eV; (+1/0) at 3.90 eV; (0/−1) at 5.40 eV; (−1/−2) at 5.66 eV. That puts (+2/+1) 2.20 eV, (+1/0) 2.07 eV, (0/−1) 0.57 eV and (−1/−2) 0.31 eV below HSE06's conduction-band bottom.", "At a charge of +2, its 4 nearest Hf (at first 2.15 to 2.20 Å away) move about 0.2 Å outwards, and its 4 nearest O (at first 2.51 to 2.53 Å away) move about 0.25 Å inwards. At a charge of +1, with one unpaired electron and 69% of the atoms' spin on four Hf, its 4 nearest Hf (at first 2.15 to 2.20 Å away) move about 0.1 Å outwards, and its 4 nearest O (at first 2.51 to 2.53 Å away) move about 0.1 Å inwards. At a charge of 0, its 4 nearest Hf (at first 2.15 to 2.20 Å away) move by under 0.05 Å on average, and its 4 nearest O (at first 2.51 to 2.53 Å away) move about 0.05 Å inwards. At a charge of −1, with one unpaired electron and 67% of the atoms' spin on three Hf, its 4 nearest Hf (at first 2.15 to 2.20 Å away) move about 0.05 Å inwards, and its 4 nearest O (at first 2.51 to 2.53 Å away) move by under 0.05 Å on average. At a charge of −2, its 4 nearest Hf (at first 2.15 to 2.20 Å away) move by up to 0.2 Å inwards, and its 4 nearest O (at first 2.51 to 2.53 Å away) move by under 0.05 Å on average.", "The defect's own relaxation in DD-RSH-CAM gained 0.03 eV at +2, 0.01 eV at +1, 0.01 eV at 0, 0.01 eV at −1 and 0.03 eV at −2.", "At a charge of +1 the defect can capture a hole from the valence-band top, which frees 4.57 eV. The atoms then move, by 3.6 amu^½ Å in mass-weighted distance, and give 1.35 eV to phonons, so the emission peaks at 3.22 eV. Of that relaxation, 0.32 eV is the correction for the cell's size, mostly for the ions' polarisation beyond it. The motion and its forces are only those within the cell. By the forces that set off that motion, the phonons' mean energy is 50 meV, and so the Huang–Rhys factor is 27. That makes the band 0.61 eV wide at half its height in the cold, and 0.71 eV at 300 K. The two states' parabolas cross 1.9 eV up, which is the classical barrier to capture without light. Any error in DD-RSH-CAM's gap passes into these energies. Stiff modes rule the phonons' mean energy, so the Huang–Rhys factor is a lower bound. This hybrid's light wasn't checked against measurement.", "The levels on the other site are only for information, and are from r²SCAN's energies in the first supercell, counted from HSE06's valence-band top. On O2 it costs 0.10 eV more in mid-gap, and has (+2/+1) at 3.66 eV; (+1/0) at 4.21 eV. Another site is within 0.1 eV of the cheapest somewhere in the gap, and its donor and acceptor levels may differ from the reported site's by over 0.25 eV, so the real crystal may have both sites' levels.", "The charge +1 is stable by only 0.03 eV, which is within this method's error, so it may not be stable at all.", "The remaining notes are on the crystal's structure and ground state.", "The crystal lies 15 meV per atom above another structure of this formula, a measured one (COD 1528988) in space group P2_1/c."]}, "run_times": {"this_property": ["Our DFT code, r²SCAN DFPT permittivity and Born charges with their ground state (24 atoms, 48 k-points, further k-points of its own for the field's response): 28 s on 16 vCPUs (AMD EPYC).", "Our DFT code, RPA@r²SCAN dielectric matrix at one q-point with its ground state (24 atoms, 4 k-points, 1,106 empty bands, 150 eV screening cutoff): 46 s on 16 vCPUs (AMD EPYC).", "Our DFT code, DD-RSH-CAM single point (24 atoms, 18 k-points): 65 s on 16 vCPUs (AMD EPYC).", "Our DFT code, DD-RSH-CAM's screened stand-in single point with band energies (24 atoms, 18 k-points, bands at 8 k-points): 2.7 min on 16 vCPUs (AMD EPYC).", "Our DFT code, r²SCAN single point (24 atoms, 48 k-points): 27 s on 4 vCPUs (AMD EPYC 7R43).", "Our DFT code, HSE06 single point with band energies (24 atoms, 18 k-points, bands at 8 k-points): 4.3 min on 16 vCPUs (Intel Xeon).", "Our DFT code, r²SCAN single point with band energies (24 atoms, 64 k-points, bands at 4 k-points): 20 s on 4 vCPUs (AMD EPYC).", "Our DFT code, r²SCAN DFPT Γ-point phonons, permittivity and Born charges with their ground state (24 atoms, 48 k-points, further k-points of its own for the field's response): 2.5 min on 4 vCPUs (AMD EPYC 9R05).", "pydefect, finite-size charge corrections, 28 runs: 1 to 3 s each on 4 vCPUs (AMD EPYC), summing to 67 s.", "Its runs, timed or not, include those on the perfect crystal, and the semilocal search for the defect's structures."]}}